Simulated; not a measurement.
{"formula": "Ca3Pd2As4", "space_group": "C2/m", "property": "relaxed structure and formation energy", "method": {"name": "r²SCAN", "program": "dft", "known_error": "On compounds other than oxides and halides in our tests, it missed measured formation enthalpies by 0.06 eV per atom and volumes by 1.6% on average. Its competing phases and elements may have used any of our builds. Put on one zero, their energies agreed within 0.13 meV per atom in nine of ten, but about one magnetic run in fifty ended in another state."}, "notes": ["A learned potential took the relaxation's first steps, and DFT finished it. No distortion of lower symmetry was looked for, except any that an order of spins or orbitals brings, so the crystal may be unstable against one.", "The hull is built from a list of measured and predicted phases of these elements, in the same method. Most of those were relaxed by a learned potential and then loosely by DFT, which in a few left the potential's cell as it was.", "In our tests the cohesive energies of 22 transition metals missed by 0.4 eV per atom on average, and a compound carries its elements' errors in proportion.", "The states at the Fermi level are averaged over about 0.1 eV.", "A label such as Ca1 counts that element's sites, in the structure's order.", "The formation energy is relative to fcc Ca, fcc Pd (ferromagnetic in r²SCAN, unlike the real metal; the moments lower that metal by about 10 meV per Pd atom) and black As (not its usual form).", "Our list of phases has no other structure of this formula, so none was compared."], "values": {"formation_energy_eV_per_atom": -0.996, "energy_above_hull_meV_per_atom": 32, "cohesive_energy_eV_per_atom": 3.88, "band_gap_eV": 0.0, "states_at_fermi_level_per_eV_per_atom": 0.37, "unenhanced_sommerfeld_coefficient_mJ_per_K2_per_mol_of_atoms": 0.86, "density_g_per_cm3": 5.4, "volume_Å3_per_atom": 21.61, "magnetic_order": "none", "dimensions_of_bonding": 3, "is_polar": false, "nearest_neighbours_Å": {"Pd–As": 2.41, "Ca–Pd": 3.09, "Ca–As": 3.12}, "neighbours": {"Ca1": "8 As (2 at 3.12, 2 at 3.18 and 4 at 3.24 Å)", "Ca2": "4 Pd (1 at 3.09, 1 at 3.10 and 2 at 3.29 Å) and 8 As (1 at 3.16, 1 at 3.20 and 6 at 3.23 Å)", "Pd": "3 As (1 at 2.41 and 2 at 2.45 Å) and 6 Ca at 3.09 to 3.29 Å [PdAs₃ trigonal plane]", "As1": "2 Pd at 2.45 Å, 1 As at 2.49 Å and 6 Ca (1 at 3.12, 1 at 3.16 and 4 at 3.23 Å)", "As2": "1 Pd at 2.41 Å, 2 As at 2.53 Å and 6 Ca at 3.18 to 3.24 Å"}, "lowest_mixture_of_other_formulas": [{"formula": "Ca3Pd4As4", "space_group": "Pmmm", "share_of_atoms": 0.524, "formation_energy_eV_per_atom": -0.964, "structure_is_by_analogy": true}, {"formula": "CaAs", "space_group": "P-62m", "share_of_atoms": 0.381, "formation_energy_eV_per_atom": -1.288, "structure_is_from": "the Materials Project"}, {"formula": "PdAs2", "space_group": "Pa-3", "share_of_atoms": 0.095, "formation_energy_eV_per_atom": -0.345, "structure_is_from": "the Materials Project"}], "energy_above_that_mixture_meV_per_atom": 32}, "structure": {"cell": {"a": 10.943, "b": 4.385, "c": 8.264, "beta": 101.15}, "sites": [["Ca", "2a", 0, 0, 0], ["Ca", "4i", 0.3371, 0, 0.3349], ["Pd", "4i", 0.3912, 0, 0.7168], ["As", "4i", 0.0584, 0, 0.3852], ["As", "4i", 0.2784, 0, 0.9398]], "relaxed_in": "r²SCAN", "before_relaxation": {"source": "a calculated one from the Alexandria database", "space_group": "C2/m", "cell": {"a": 11.032, "b": 4.424, "c": 8.313, "beta": 101.24}, "sites": [["Ca", "2a", 0, 0, 0], ["Ca", "4i", 0.3367, 0, 0.3353], ["Pd", "4i", 0.3924, 0, 0.7172], ["As", "4i", 0.0592, 0, 0.3853], ["As", "4i", 0.2766, 0, 0.9385]]}}, "notes_on_the_results": {"notes": ["Through its 8 As, Ca1 shares faces with 6 Ca, edges with 6 Ca and 4 Pd, and corners with 8 Ca and 2 Pd. Through its 8 As, Ca2 shares faces with 6 Ca, edges with 6 Ca and 4 Pd, and corners with 8 Ca and 5 Pd. Through its 3 As, Pd shares edges with 6 Ca, and corners with 6 Ca and 2 Pd (Pd–As–Pd 127°).", "The relaxed crystal is itself among the listed phases, one from Alexandria.", "No lower state came from starting with parallel or opposed spins."]}, "run_times": {"relaxation_and_ground_state": ["The learned potential PET-MAD, first guess at the structure, which DFT may not use (9 atoms): 12 s on 4 vCPUs (AMD EPYC).", "r²SCAN single point, 3 runs (9 atoms): from 13 s (192 k-points, light settings) to 16 s (50 k-points, spin-polarised) on 4 vCPUs (AMD EPYC), summing to 43 s.", "r²SCAN single point, 8 runs: from 7 s (9 atoms, 192 k-points, spin-polarised, light settings) to 22 s (18 atoms, 96 k-points, spin-polarised, light settings) on 16 vCPUs (AMD EPYC), summing to 2.1 min.", "r²SCAN relaxation, 2 runs (9 atoms, 6 steps): 13 s (200 k-points) and 23 s (480 k-points) on 16 vCPUs (AMD EPYC).", "r²SCAN single point with band energies (9 atoms, 240 k-points, bands at 347 k-points): 19 s on 16 vCPUs (AMD EPYC).", "Together these used 51 vCPU-minutes."]}}